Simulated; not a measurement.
{"formula": "Co5Ir", "space_group": "C2/m", "property": "Bader charges", "method": {"name": "r²SCAN, with Bader's analysis of the density", "program": "our DFT code", "known_error": "In our tests on over 100 crystals, our DFT code's and VASP's mean charges of an element differed by 0.01 e in the median, and by about 0.3 e at most, in perchlorates, where our DFT code's match a calculation with all the electrons."}, "notes": ["Sites are numbered by element in the order of the structure's list, and are given only where an element's atoms differ by 0.05 e or more.", "A Bader charge is not an oxidation state: in a salt it's usually smaller, and in an alloy it also counts how the atoms share the space.", "Our own script averages the atoms' charges, and gives any maximum of the density on a bond between two like atoms of a non-metal or metalloid to those atoms.", "Electrons between the atoms, as in an electride, count as an atom's unless the density has a maximum there.", "The values leave out spin–orbit coupling.", "The remaining notes are on the crystal's structure and ground state.", "r²SCAN puts the magnetic metals Cr, Fe and Co too low in energy beside many of their compounds, so one that has been made can seem unstable, most of all where that element is among its competing phases.", "The magnetic orders were compared without spin–orbit coupling, which is strong on Ir, and can change which is lowest.", "r²SCAN can give a metal moments that are too large, or that the real one lacks, and can choose the wrong order."], "structure": {"cell": {"a": 9.059, "b": 2.834, "c": 5.769, "beta": 108.41}, "sites": [["Co", "2a", 0, 0, 0], ["Co", "4i", 0.3236, 0, 0.6739], ["Co", "4i", 0.3316, 0, 0.1523], ["Ir", "2c", 0, 0, 0.5]], "relaxed_in": "r²SCAN", "starting_structure": "a calculated one from the Alexandria database"}, "values": {"mean_charges_e": {"Co": 0.16, "Ir": -0.78}, "charges_of_unlike_sites_e": {"Co1": 0.11, "Co2": 0.2, "Co3": 0.13}, "mean_basin_volumes_Å3": {"Co": 10.7, "Ir": 17.0}}, "ground_state": {"method": "r²SCAN", "program": "our DFT code", "energy_above_hull_meV_per_atom": 10, "magnetic_order": "ferromagnetic"}, "notes_on_the_results": {"notes": ["The remaining notes are on the crystal's structure and ground state.", "The crystal's relaxation began in space group Cm with 6 atoms in the primitive cell, and ended within 0.03 Å of the higher symmetry of space group C2/m."]}, "run_times": {"this_property": ["Our DFT code, r²SCAN single point with Bader charges (6 atoms, 1,152 k-points, spin-polarised): 32 s on 16 vCPUs (AMD EPYC)."]}}